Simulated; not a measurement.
{"formula": "CeMnSi", "space_group": "P4/nmm", "property": "magnetic ground state among collinear orders", "method": {"name": "r²SCAN", "program": "dft", "known_error": "On compounds of Ce, Yb and the actinides in our tests, it told rightly whether a magnet has a net moment or is an antiferromagnet in 29 of 41, and gave moments to 30 of 43 that have no magnetic order."}, "notes": ["The moments are spins alone, and a site's is that within a sphere whose radius is about 0.4 of its atom's shortest bond.", "r²SCAN leaves the 4f electron of trivalent Ce at the Fermi level, which can make an insulator a metal. A partly filled 4f shell has several states in r²SCAN, and a calculation can end in one that is up to 0.1 eV per atom above the lowest.", "r²SCAN can give a metal moments that are too large, or that the real one lacks, and can choose the wrong order.", "r²SCAN's large moments on Mn made several metals' volumes over 5% too large in our tests.", "The moment on Ce is the spin alone, without the orbital moment, which opposes the spin and is usually larger."], "caution": "Some of these results are doubtful; see the notes after them.", "structure": {"origin_choice": 2, "cell": {"a": 4.144, "c": 7.336}, "sites": [["Ce", "2c", 0.25, 0.25, 0.3386], ["Mn", "2a", 0.75, 0.25, 0], ["Si", "2c", 0.25, 0.25, 0.7962]], "relaxed_in": "r²SCAN", "starting_structure": "a calculated one from the Materials Project"}, "values": {"magnetic_order": "antiferromagnetic", "kind_of_order_is_decided_in_this_method": true, "net_moment_μB_per_formula_unit": 0.0, "site_moments_μB": {"Ce": [1.16, -1.16], "Mn": [3.6, -3.6]}, "list_of_orders": [{"order": "the ground state's order (spins opposed in all of the Mn–Mn pairs at 2.93 Å, all at 7.34 Å and half of the Ce–Mn pairs at 3.23 Å)", "energy_meV_per_magnetic_atom": -125}, {"order": "spins opposed in all of the Mn–Mn pairs at 2.93 Å, none at 7.34 Å and half of the Ce–Mn pairs at 3.23 Å (0.7 to 1.2 μB on Ce)", "energy_meV_per_magnetic_atom": -86}, {"order": "spins opposed in half of the Mn–Mn pairs at 2.93 Å, none at 7.34 Å and 3/4 of the Ce–Mn pairs at 3.23 Å", "energy_meV_per_magnetic_atom": -49}, {"order": "parallel spins", "energy_meV_per_magnetic_atom": 0}, {"order": "Ce opposed to Mn (spins opposed in none of the Mn–Mn pairs at 2.93 Å, none at 7.34 Å and all of the Ce–Mn pairs at 3.23 Å) (0.9 μB on Ce)", "energy_meV_per_magnetic_atom": 17.3}]}, "ground_state": {"method": "r²SCAN", "program": "dft", "energy_above_hull_meV_per_atom": 0}, "notes_on_the_results": {"notes": ["By their coarse meshes of k-points, the list's energies can be several meV off.", "Learned potentials relaxed some other structures of this formula and put them higher, and DFT didn't calculate them, so one may still be lower.", "Mn spins are opposed in all of the Mn–Mn pairs at 2.93 Å and in none at 4.14 Å. Ce spins are parallel out to 4.14 Å, and opposed in all of the Ce–Ce pairs at 5.77 Å and in none at 5.86 Å.", "This is the lowest state found from 27 collinear starts. The list's distances and energies, per Ce or Mn atom, are from rougher runs with fewer k-points, on one structure close to the final one. With the two compared states relaxed and with the full k-points, this state lies 148 meV per Ce or Mn atom below the state that parallel spins led to. Some spins of a parallel start turned over by themselves, so there is no relaxed parallel state to compare with. The list leaves out further states, from −44 up.", "In its magnetic order, a distortion strains the crystal by up to 0.8% and shifts atoms by up to 0.03 Å, which is averaged out in the structure that is given."]}}